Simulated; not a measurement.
{"formula": "TaSe2", "space_group": "P6_3/mmc", "property": "relaxed structure and formation energy", "method": {"name": "r²SCAN+rVV10", "program": "dft", "known_error": "On layered crystals in our tests, it missed measured formation enthalpies by 0.08 eV per atom and volumes by 1.9% on average."}, "notes": ["A learned potential took the relaxation's first steps, and DFT finished it. No distortion of lower symmetry was looked for, except any that an order of spins or orbitals brings, so the crystal may be unstable against one.", "The values with spin–orbit coupling rest on a further run, with no atom moved and the spins started along c. All the others leave it out.", "The hull is built from a list of measured and predicted phases of these elements, in the same method. Most of those were relaxed by a learned potential and then loosely by DFT, which in a few left the potential's cell as it was.", "In our tests the cohesive energies of 22 transition metals missed by 0.4 eV per atom on average, and a compound carries its elements' errors in proportion.", "The formation energy is relative to bcc Ta and trigonal Se.", "Its gap is called direct or indirect in the zone of the magnetic cell, which is 4 times as large as the crystal's primitive cell and folds its bands.", "Its band edges weren't searched for again with spin–orbit coupling, so its gap with that may be too wide. Its two gaps alone don't show whether spin–orbit coupling has inverted the bands.", "The magnetic orders were compared without spin–orbit coupling, which is strong on Ta, and can change which is lowest.", "r²SCAN+rVV10 can choose the wrong magnetic order, or give one to a crystal that really has none."], "caution": "Some of these results are doubtful; see the notes after them.", "values": {"formation_energy_eV_per_atom": -0.943, "energy_above_hull_meV_per_atom": 0, "cohesive_energy_eV_per_atom": 5.52, "band_gap_eV": 0.18, "gap_is_direct": false, "least_direct_gap_eV": 0.26, "density_g_per_cm3": 8.43, "volume_Å3_per_atom": 22.24, "magnetic_order": "antiferromagnetic", "kind_of_order_is_decided_in_this_method": true, "net_moment_μB_per_formula_unit": 0.0, "formation_energy_with_spin_orbit_eV_per_atom": -0.941, "band_gap_with_spin_orbit_eV": 0.06, "dimensions_of_bonding": 2, "is_polar": false, "nearest_neighbours_Å": {"Ta–Se": 2.6}, "neighbours": {"Ta": "6 Se at 2.60 Å and 6 Ta at 3.45 Å [TaSe₆ trigonal prism]", "Se": "3 Ta at 2.60 Å"}, "lowest_mixture_of_other_formulas": [{"formula": "Ta7Se12", "space_group": "C2/m", "share_of_atoms": 0.704, "formation_energy_eV_per_atom": -0.915, "structure_is_by_analogy": true}, {"formula": "TaSe3", "space_group": "P2_1/m", "share_of_atoms": 0.296, "formation_energy_eV_per_atom": -0.762, "structure_is_from": "the Materials Project"}], "energy_above_that_mixture_meV_per_atom": -73}, "measured": ["Measured at an unlisted temperature: a = 3.430 Å and c = 12.710 Å (Brown and Beerntsen, Acta Crystallographica 18, 31, 1965; COD 2310532). The relaxed volume is 3.1% larger. In the measured cell, the relaxed fractional coordinates put every atom within 0.04 Å of its measured place.", "The measured Debye temperature is 202 K, from the low-temperature heat capacity, on a polycrystal (Bhoi et al., Scientific Reports, 2016).", "The measured plasma energy is 0.746 eV, along c, from the spectral weight below 2,000 cm⁻¹, by infrared reflectivity, on a single crystal (Dordevic et al., The European Physical Journal B, 2003).", "The measured electron–phonon coupling is 0.39, by McMillan's formula from the critical temperature, on a polycrystal (Bhoi et al., Scientific Reports, 2016).", "The measured superconducting critical temperature is about 0.14 K, within a commensurate charge-density-wave state (quoted by Bhoi et al., Scientific Reports, 2016).", "The measured Sommerfeld coefficient is 4.5 mJ/K² per mole of formula units, with the Fermi surface partly gapped by charge-density waves, from the heat capacity (quoted by Li et al., arXiv:1608.06275, 2016).", "Measured: band gap 0 eV (2H, a metal, no gap).", "Measured: density 8.66 g/cm³ (2H).", "Measured: density 8.669 g/cm³ (2H).", "Measured: volume 21.58 Å³/atom (diffraction)."], "structure": {"cell": {"a": 3.453, "c": 12.928}, "sites": [["Ta", "2b", 0, 0, 0.25], ["Se", "4f", "1/3", "2/3", 0.1211]], "relaxed_in": "r²SCAN+rVV10", "before_relaxation": {"source": "a measured one from the Crystallography Open Database", "space_group": "P6_3/mmc", "cell": {"a": 3.43, "c": 12.71}, "sites": [["Ta", "2b", 0, 0, 0.25], ["Se", "4f", "1/3", "2/3", 0.118]]}}, "notes_on_the_results": {"notes": ["The strongest bonds, judged by their lengths, form layers, and the shortest contact between those is Se–Se at 3.71 Å.", "Another structure of this formula, one from the Materials Project in space group P-6m2, lies 5 meV per atom above the crystal, which counts as a tie, and has nearly the same volume.", "The relaxed crystal is itself among the listed phases, one from the Materials Project, and the Materials Project or the COD lists a sample in its space group.", "Calculated moments can open a gap as narrow as this crystal's in one that is really a metal, as r²SCAN's do in TaSe₂, though a real gap may also be wider."]}, "run_times": {"relaxation_and_ground_state": ["r²SCAN+rVV10 single point, 7 runs (6 atoms): from 5 s (363 k-points, light settings) to 75 s (363 k-points, spin-polarised, light settings) on 4 vCPUs (Intel Xeon), summing to 5.4 min.", "r²SCAN+rVV10 single point, 7 runs (spin-polarised): from 16 s (12 atoms, 242 k-points, light settings) to 2.5 min (12 atoms, 216 k-points, light settings) on 16 vCPUs, summing to 8.1 min.", "r²SCAN+rVV10 relaxation, 5 runs (spin-polarised): from 50 s (6 atoms, 363 k-points, 8 steps) to 7.5 min (24 atoms, 256 k-points, 2 steps) on 16 vCPUs (Intel Xeon), summing to 18 min.", "r²SCAN+rVV10 single point with band energies, 6 runs (24 atoms, 256 k-points, spin-polarised): from 98 s (bands at 7 k-points) to 3.2 min (bands at 80 k-points) on 16 vCPUs, summing to 13 min.", "r²SCAN+rVV10+SOC single point with band energies (24 atoms, 24 k-points, bands at 16 k-points): 7.7 min on 16 vCPUs (AMD EPYC).", "Together these used 13 vCPU-hours."]}}